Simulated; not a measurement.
{"formula": "Na2ScPaSe4", "space_group": "P2/m", "property": "plasma frequency and Fermi velocity", "method": {"name": "r²SCAN", "program": "The DFT code and BoltzTraP2 26.3.1", "known_error": "In our tests on 28 metals, its plasma frequencies missed the measured ones by 13% in the median and were mostly too high, most of all in the magnets Fe and FeSn, at 1.7 and 2.6 times the measured."}, "notes": ["BoltzTraP2 interpolated the bands from 400 irreducible k-points. The sums over the Fermi surface are at 300 K, without spin–orbit coupling. The plasma frequency is Drude's, unscreened. All electrons are taken to have one mean free path λ, which isn't calculated. Correlations that make electrons heavier are left out.", "In reality an actinide's 5f bands are much changed by spin–orbit coupling and by correlation, which are left out, so these figures are only a rough guide wherever those bands reach the Fermi level.", "These are the figures of the magnetic order that is given, and can change much with that order.", "The remaining notes are on the crystal's structure and ground state.", "Few compounds of Pa have been made, so a missing competing phase is likelier than usual.", "A partly filled 5f shell has several states in r²SCAN, and a calculation can end in one that is up to 0.1 eV per atom above the lowest, with another gap and another ranking of the magnetic orders.", "r²SCAN puts the filled 5f levels of protactinium too high and the empty ones too low, which can close a gap.", "r²SCAN can give a metal moments that are too large, or that the real one lacks, and can choose the wrong order."], "caution": "Some of these results are doubtful; see the notes after them.", "values": {"plasma_frequency_eV": 1.1, "rms_fermi_velocity_1e5_m_per_s": 1.82, "resistivity_times_mean_free_path_1e-16_ohm_m2": 77.4, "lowest_plasma_frequency_eV": 0.18, "highest_plasma_frequency_eV": 1.56, "resistivity_times_mean_free_path_along_best_axis_1e-16_ohm_m2": 41.2, "resistivity_times_mean_free_path_along_worst_axis_1e-16_ohm_m2": null}, "structure": {"cell": {"a": 7.022, "b": 3.991, "c": 7.383, "beta": 107.86}, "sites": [["Na", "1a", 0, 0, 0], ["Na", "1e", 0.5, 0.5, 0], ["Sc", "1f", 0, 0.5, 0.5], ["Pa", "1g", 0.5, 0, 0.5], ["Se", "2m", 0.2305, 0, 0.7243], ["Se", "2n", 0.2409, 0.5, 0.2633]], "relaxed_in": "r²SCAN", "starting_structure": "a calculated one from the Alexandria database"}, "ground_state": {"method": "r²SCAN", "program": "dft", "energy_above_hull_meV_per_atom": 31, "magnetic_order": "antiferromagnetic"}, "notes_on_the_results": {"notes": ["The plasma frequency is 1.56 eV along a, 1.07 along b and 0.18 normal to the ab plane, with a root mean square of 1.10. On their own k-mesh, these sums have 0.34 states per eV and atom at the Fermi level.", "The resistivity times λ is 41.2 × 10⁻¹⁶ Ω m² along a, 71.2 along b and 2200 normal to the ab plane, with a harmonic mean of 77.4. A product of over 999 isn't given as a value, since it is only rough, and the k-mesh's noise can make it far too low.", "A plasma frequency under 0.2 eV may be mostly the k-mesh's noise.", "The remaining notes are on the crystal's structure and ground state.", "The ground state's moments on protactinium are the spins alone, without the orbital moments that spin–orbit coupling brings. The real moments on protactinium, and their order, may be quite different, or they may vanish.", "Spin–orbit coupling takes the ground state's density of states at the Fermi level from 0.37 to 0.44 per eV per atom."]}, "run_times": {"this_property": ["r²SCAN single point with band energies, 5 runs (16 atoms, 240 k-points, spin-polarised): from 41 s (bands at 65 k-points) to 3.9 min (bands at 320 k-points) on 16 vCPUs (Intel Xeon), summing to 8.8 min.", "BoltzTraP2, band interpolation and Boltzmann transport, 3 runs (16 atoms, 12 bands): from 3 s (158 irreducible k-points) to 4 s (65 irreducible k-points) on 4 vCPUs (Intel Xeon), summing to 10 s.", "Together these used 2.3 vCPU-hours."]}}